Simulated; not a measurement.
{"formula": "C14H18HgI2N2", "space_group": "P-1", "property": "relaxed structure and formation energy", "method": {"name": "r²SCAN+rVV10", "program": "dft", "known_error": "On molecular and organic crystals with hydrogen in our tests, none with a Hubbard U, it put 14 formation energies 0.1 eV per atom below their measured enthalpies, and made volumes 5% too small, on average. Its competing phases and elements may have used any of our builds. Put on one zero, their energies agreed within 0.13 meV per atom in nine of ten, but about one magnetic run in fifty ended in another state."}, "notes": ["The values with spin–orbit coupling rest on a further run, with no atom moved. All the others leave it out.", "The hull is built from a list of measured and predicted phases of these elements, in the same method. Most of those were relaxed by a learned potential and then loosely by DFT, which in a few left the potential's cell as it was.", "The formation energy leaves out zero-point energy, which matters with so much hydrogen.", "The cohesive energy is relative to free atoms, and not to free molecules.", "An organic compound can lie far above the hull and still keep, since its bonds change only over high barriers.", "The groups are judged by their atoms' distances, and leave out bonds to metals.", "A label such as N1 counts that element's sites, in the structure's order.", "Our list of phases has no other structure of this formula, so none was compared.", "In a crystal of molecules, the gap in r²SCAN+rVV10 was typically 35 to 45% narrower than by G₀W₀ in our tests.", "With spin–orbit coupling a gap in r²SCAN+rVV10 is usually too narrow, so it needn't be nearer the real one than the gap without."], "caution": "Some of these results are doubtful; see the notes after them.", "values": {"formation_energy_eV_per_atom": -0.104, "energy_above_hull_meV_per_atom": 145, "cohesive_energy_eV_per_atom": 4.51, "band_gap_eV": 3.38, "gap_is_direct": true, "least_direct_gap_eV": 3.38, "density_g_per_cm3": 2.57, "volume_Å3_per_atom": 11.67, "magnetic_order": "none", "formation_energy_with_spin_orbit_eV_per_atom": -0.103, "band_gap_with_spin_orbit_eV": 3.25, "least_direct_gap_with_spin_orbit_eV": 3.25, "covalent_groups_of_non_metals_per_formula_unit": {"C7H9N": 2}, "dimensions_of_bonding": 0, "is_polar": false, "nearest_neighbours_Å": {"H–C": 1.09, "N–C": 1.33, "C–C": 1.39, "N–Hg": 2.4, "Hg–I": 2.67}, "neighbours": {"N1 and N2": "2 C at 1.33 to 1.34 Å (119 to 120° apart) and 1 Hg at 2.40 to 2.47 Å", "H1, H2, H3, H4, H5, H6, H7, H8, H9, H10, H11, H12, H13, H14, H15, H16, H17 and H18": "1 C at 1.09 Å", "Hg": "2 N at 2.40 and 2.47 Å and 2 I at 2.67 and 2.69 Å [HgN₂I₂, with angles of 88 to 143°]", "C1 and C2": "1 H at 1.09 Å and 2 C at 1.39 Å (C–C–C 121°)", "C3, C5, C7 and C10": "1 H at 1.09 Å, 1 N at 1.33 to 1.34 Å and 1 C at 1.39 Å (N–C–C 122 to 123°)", "C4, C6, C8 and C9": "3 C at 1.39 to 1.50 Å", "C11, C12, C13 and C14": "3 H at 1.09 Å and 1 C at 1.49 to 1.50 Å", "I1 and I2": "1 Hg at 2.67 to 2.69 Å"}, "lowest_mixture_of_other_formulas": [{"formula": "CH4", "space_group": "I-43m", "share_of_atoms": 0.338, "formation_energy_eV_per_atom": -0.258, "structure_is_from": "the Materials Project"}, {"formula": "NH4I", "space_group": "P4/nmm", "share_of_atoms": 0.324, "formation_energy_eV_per_atom": -0.499, "structure_is_from": "the Materials Project"}, {"formula": "C", "share_of_atoms": 0.311}, {"formula": "Hg", "share_of_atoms": 0.027}], "energy_above_that_mixture_meV_per_atom": 145}, "structure": {"cell": {"a": 8.149, "b": 9.176, "c": 12.288, "alpha": 76.04, "beta": 87.5, "gamma": 75.54}, "sites": [["N", "2i", 0.0367, 0.2801, 0.0573], ["N", "2i", 0.0664, 0.074, 0.3273], ["H", "2i", 0.0264, 0.6605, 0.4601], ["H", "2i", 0.0372, 0.9021, 0.1802], ["H", "2i", 0.1922, 0.8515, 0.6571], ["H", "2i", 0.2229, 0.639, 0.9358], ["H", "2i", 0.2748, 0.9504, 0.8461], ["H", "2i", 0.289, 0.1522, 0.4686], ["H", "2i", 0.2928, 0.1932, 0.0413], ["H", "2i", 0.3288, 0.1275, 0.79], ["H", "2i", 0.3234, 0.9836, 0.3181], ["H", "2i", 0.3331, 0.5675, 0.4027], ["H", "2i", 0.2989, 0.2231, 0.5878], ["H", "2i", 0.3784, 0.0218, 0.5947], ["H", "2i", 0.3655, 0.6583, 0.1793], ["H", "2i", 0.4107, 0.0138, 0.9224], ["H", "2i", 0.4024, 0.6535, 0.4999], ["H", "2i", 0.347, 0.8568, 0.1187], ["H", "2i", 0.4239, 0.7161, 0.0392], ["H", "2i", 0.455, 0.7051, 0.3571], ["Hg", "2i", 0.0894, 0.3376, 0.2314], ["C", "2i", 0.0378, 0.7775, 0.4233], ["C", "2i", 0.0162, 0.8481, 0.1143], ["C", "2i", 0.0848, 0.9523, 0.6421], ["C", "2i", 0.1067, 0.0998, 0.5935], ["C", "2i", 0.1208, 0.7031, 0.9788], ["C", "2i", 0.1485, 0.1361, 0.921], ["C", "2i", 0.1679, 0.2026, 0.0084], ["C", "2i", 0.1547, 0.7663, 0.0651], ["C", "2i", 0.1969, 0.8034, 0.3936], ["C", "2i", 0.2035, 0.9555, 0.3447], ["C", "2i", 0.278, 0.1247, 0.5599], ["C", "2i", 0.2987, 0.0518, 0.8676], ["C", "2i", 0.3553, 0.6755, 0.4139], ["C", "2i", 0.3326, 0.7489, 0.1021], ["I", "2i", 0.2048, 0.4914, 0.7144], ["I", "2i", 0.4263, 0.3038, 0.233]], "relaxed_in": "r²SCAN+rVV10", "before_relaxation": {"source": "a measured one from the Crystallography Open Database", "space_group": "P-1", "cell": {"a": 8.231, "b": 9.178, "c": 13.092, "alpha": 79.23, "beta": 88.17, "gamma": 74.88}, "sites": [["N", "2i", 0.0286, 0.2656, 0.0763], ["N", "2i", 0.0625, 0.063, 0.3285], ["H", "2i", 0.0214, 0.6786, 0.4547], ["H", "2i", 0.0544, 0.8517, 0.1689], ["H", "2i", 0.1851, 0.8656, 0.6491], ["H", "2i", 0.2216, 0.6555, 0.9174], ["H", "2i", 0.2577, 0.9843, 0.8529], ["H", "2i", 0.2656, 0.1908, 0.4936], ["H", "2i", 0.2691, 0.177, 0.0479], ["H", "2i", 0.296, 0.1465, 0.8087], ["H", "2i", 0.3074, 0.9584, 0.3179], ["H", "2i", 0.319, 0.5746, 0.3942], ["H", "2i", 0.3271, 0.1562, 0.6124], ["H", "2i", 0.3495, 0.0181, 0.5501], ["H", "2i", 0.3677, 0.6558, 0.1538], ["H", "2i", 0.3799, 0.0464, 0.9166], ["H", "2i", 0.3845, 0.6498, 0.4803], ["H", "2i", 0.384, 0.8096, 0.0781], ["H", "2i", 0.4207, 0.6518, 0.0355], ["H", "2i", 0.4322, 0.6929, 0.361], ["Hg", "2i", 0.0891, 0.3158, 0.2429], ["C", "2i", 0.0323, 0.7804, 0.4214], ["C", "2i", 0.0323, 0.8195, 0.1046], ["C", "2i", 0.0874, 0.9551, 0.6399], ["C", "2i", 0.1087, 0.0997, 0.5935], ["C", "2i", 0.1289, 0.7067, 0.9577], ["C", "2i", 0.132, 0.1539, 0.9286], ["C", "2i", 0.1539, 0.1975, 0.0211], ["C", "2i", 0.1653, 0.7495, 0.0502], ["C", "2i", 0.1899, 0.7973, 0.3914], ["C", "2i", 0.1985, 0.9429, 0.3427], ["C", "2i", 0.277, 0.1177, 0.5595], ["C", "2i", 0.2789, 0.0761, 0.8719], ["C", "2i", 0.3446, 0.6676, 0.4082], ["C", "2i", 0.3512, 0.7134, 0.0823], ["I", "2i", 0.1927, 0.4996, 0.7069], ["I", "2i", 0.419, 0.2804, 0.2446]]}}, "measured": ["Measured at an unlisted temperature: a = 8.231 Å, b = 9.178 Å, c = 13.092 Å, α = 79.23°, β = 88.17° and γ = 74.88° (Hu et al., CrystEngComm, 2007; COD 7202787). The relaxed volume is 7.9% smaller. In the measured cell, the relaxed fractional coordinates put the farthest atom 0.76 Å from its measured place."], "notes_on_the_results": {"notes": ["DFT reaches this structure both by itself and after a learned potential has taken the relaxation's first steps. No distortion of lower symmetry was looked for, except any that an order of spins or orbitals brings, so the crystal may be unstable against one.", "The crystal's relaxation moved far from the starting structure.", "Its volume ends 8% smaller and its cell's c ends 6% shorter than in the measured structure from which it began. The calculation leaves out thermal and zero-point expansion.", "The strongest bonds, judged by their lengths, form separate HgC₁₄N₂H₁₈I₂ groups, and the shortest contact between those is H–H at 2.38 Å. Between atoms other than H it is N–C at 3.37 Å.", "The formation energy is relative to N₂ molecules, H₂ molecules, solid Hg, graphite and solid I₂.", "No moments survive from a start with parallel spins.", "The band gap is direct, at the zone-boundary point k = (0, 0.5, 0.5). Here k is in the reciprocal axes of the conventional cell.", "Its band edges weren't searched for again with spin–orbit coupling, so its gap with that may be too wide."]}, "run_times": {"relaxation_and_ground_state": ["The learned potential PET-MAD, first guess at the structure, which DFT may not use (74 atoms): 54 s on 4 vCPUs (AMD EPYC).", "r²SCAN+rVV10 single point, 3 runs (74 atoms): from 13 s (8 k-points) to 21 s (12 k-points, spin-polarised) on 16 vCPUs (Intel Xeon), summing to 54 s.", "r²SCAN+rVV10 relaxation, 5 runs (74 atoms): from 11 s (8 k-points, 2 steps) to 87 s (12 k-points, 14 steps) on 16 vCPUs (Intel Xeon), summing to 3.7 min.", "r²SCAN+rVV10 single point with band energies, 2 runs (74 atoms, 12 k-points): 28 s (bands at 38 k-points) and 68 s (bands at 95 k-points) on 16 vCPUs (Intel Xeon).", "r²SCAN+rVV10+SOC single point with band energies (74 atoms, 8 k-points, bands at 11 k-points): 42 s on 16 vCPUs (Intel Xeon).", "Together these used 1.9 vCPU-hours."]}}